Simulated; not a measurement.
{"formula": "Eu2Sc2Ge2O", "space_group": "I4/mmm", "property": "optical response and colour of a metal", "method": {"name": "r²SCAN", "program": "dft", "known_error": "In our tests on 21 metals, its reflectance near 633 nm missed the measured one by 4 percentage points in the median, but by 19 to 28 in copper, TiN and AuAl₂, and in an earlier test by 38 in VN."}, "notes": ["The spectrum is that of independent particles, without local fields or spin–orbit coupling. The free electrons' damping isn't calculated, but taken as 0.1 eV. The transitions between bands are smeared by 0.1 eV, and their lifetimes, which would smooth peaks and dips, are left out.", "A reflectance is a flat surface's at normal incidence, and the colour is that of its mirror reflection in daylight. They and ε are means over polarisations. The film is free-standing and has that mean ε, and the sunlight is AM1.5G. The sphere is far smaller than the wavelength, and a value for a range is a mean over photon energy.", "These are the figures of the magnetic order that is given, and can change much with that order. The plasma energy and colour can be far off if the moments are false. r²SCAN misplaces the f levels of Eu, so the transitions from or to them are unreliable.", "The remaining notes are on the crystal's structure and ground state.", "r²SCAN can make the volume of a compound of divalent Eu 5% too small. It also binds trivalent Eu too weakly, by about 0.6 eV for each Eu atom beyond its usual error, in our test against measurement.", "r²SCAN can choose the wrong magnetic order in a metal."], "caution": "Some of these results are doubtful; see the notes after them.", "values": {"unscreened_plasma_energy_of_free_electrons_eV": null, "polarisation_of_plasmon_and_onset": "none, as they are those of the mean ε", "lowest_plasmon_eV": null, "interband_onset_eV": null, "reflectance_percent": {"450 nm": 39, "550 nm": 38, "633 nm": 44, "650 nm": 44}, "permittivity_at_633_nm": {"ε1": 4.5, "ε2": 14}, "interband_ε2": {"0.5 eV": 29, "0.75 eV": 21, "1 eV": 14, "1.25 eV": 14, "1.5 eV": 13, "2 eV": 14, "3 eV": 9.2, "5 eV": 6.4}, "colour_CIELAB": {"L*": 69, "a*": 4, "b*": 1, "C*": 4}, "sunlight_absorbed_by_an_opaque_piece_percent": 58, "daylight_through_a_10_nm_film_percent": 37, "width_of_hyperbolic_range_eV": 0.0, "absorption_of_a_small_sphere_in_water_um2_per_um3": {"400 to 700 nm": 17, "700 to 1350 nm": 5.6}, "mean_interband_ε2_from_800_to_2500_nm": 18}, "structure": {"cell": {"a": 4.351, "c": 15.887}, "sites": [["Eu", "4e", 0, 0, 0.1712], ["Sc", "4c", 0, 0.5, 0], ["Ge", "4e", 0, 0, 0.3777], ["O", "2a", 0, 0, 0]], "relaxed_in": "r²SCAN", "starting_structure": "a guess, made by putting other elements into another crystal's structure, and relaxing or resizing it with learned potentials"}, "ground_state": {"method": "r²SCAN", "program": "dft", "energy_above_hull_meV_per_atom": 0, "magnetic_order": "ferromagnetic", "kind_of_order_is_decided_in_this_method": false}, "notes_on_the_results": {"notes": ["In this method it is a semimetal, whose few free carriers depend on how the Fermi level is smeared. Their plasma energy comes out about 1.2 eV (1.2 across c and 1.0 along c), which is too rough to count as a value, and the plasmon gets none either.", "Up to 8 eV, the mean ε₂ of the transitions between bands has local peaks of 33 at 0.6 eV and 10 at 3.7 eV. It is already over 1 at 0.3 eV, the lowest energy that is looked at, so no onset is given.", "At 633 nm, depending on the polarisation, it reflects 45% across c and 41% along c, a contrast of 4 points.", "The absorption of a small sphere of it in water has no strong, clear peak between 0.5 and 5 eV, but rises to 55 μm² per μm³ by 5 eV. The sphere's plasmon needs ε₁ near −3.5 and a small ε₂.", "From 5.22 eV to 5.92 eV, ε₁ is negative for one polarisation and positive for another, and that is the widest of several such stretches. But to count as hyperbolic it has to be larger in size than ε₂ in both, and no such range is 0.05 eV wide. Within that stretch it comes nearest at 5.62 eV, where ε is 2.1 + 6.9i across c and −2.1 + 6.9i along c.", "The remaining notes are on the crystal's structure and ground state.", "The magnetic order is undecided, since the lowest states are too close to rank with confidence.", "r²SCAN puts europium's filled 4f states too high, which often closes a gap, and then makes its magnetic order unreliable. In that functional the crystal's electrons nearly fill whole bands, so the real one may well be a semiconductor."]}, "run_times": {"this_property": ["r²SCAN single point with independent-particle optics (7 atoms, 576 k-points, 130 bands, k·p interpolation between the k-points, spin-polarised): 2.6 min on 4 vCPUs (Intel Xeon)."]}}